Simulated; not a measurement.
{"formula": "Ta4MoS8", "space_group": "P-3m1", "property": "electric field gradients and quadrupole couplings", "method": {"name": "r²SCAN+rVV10", "program": "dft", "known_error": "These runs use the DFT code's usual PAW data, as the ground state did."}, "notes": ["The gradients are for atoms at rest. Vzz is the tensor's principal value of largest size. A coupling is the size of eQVzz/h, for the isotope's tabulated quadrupole moment Q (Stone, IAEA, INDC(NDS)-0833, 2021). A site's number counts its element's sites in the structure's order.", "Spin–orbit coupling is left out, which can move the gradients at and beside Ta. In our tests it moved some heavy elements' by next to nothing, and Bi's in Bi₂Se₃ by over half.", "The gradients are those of the magnetic state, whose order, uneven filling of the orbitals or slight distortion can give a site a gradient or an asymmetry that the structure's symmetry forbids. Where it makes a site's atoms differ, the largest is given. An NQR line leaves out the hyperfine field of that order, which would split it."], "caution": "Some of these results are doubtful; see the notes after them.", "structure": {"cell": {"a": 3.304, "c": 24.713}, "sites": [["Ta", "2c", 0, 0, 0.1289], ["Ta", "2c", 0, 0, 0.3766], ["Mo", "1a", 0, 0, 0], ["S", "2d", "1/3", "2/3", 0.0646], ["S", "2d", "1/3", "2/3", 0.1918], ["S", "2d", "1/3", "2/3", 0.5603], ["S", "2d", "1/3", "2/3", 0.6866]], "relaxed_in": "r²SCAN+rVV10", "starting_structure": "a calculated one from the Materials Project"}, "values": {"sites": {"Ta1": {"Vzz_1e21_V_per_m2": -1.95, "asymmetry": 0.0, "isotope": "181Ta", "quadrupole_coupling_size_MHz": 149, "highest_NQR_line_MHz": 32.0}, "Ta2": {"Vzz_1e21_V_per_m2": -15.9, "asymmetry": 0.0, "isotope": "181Ta", "quadrupole_coupling_size_MHz": 1215, "highest_NQR_line_MHz": 260}, "Mo": {"Vzz_1e21_V_per_m2": -2.45, "asymmetry": 0.0, "isotope": "95Mo", "quadrupole_coupling_size_MHz": 1.3, "highest_NQR_line_MHz": 0.391}, "S1": {"Vzz_1e21_V_per_m2": 1.42, "asymmetry": 0.0, "Vzz_axis": "along c", "isotope": "33S", "quadrupole_coupling_size_MHz": 2.38, "highest_NQR_line_MHz": 1.19}, "S2": {"Vzz_1e21_V_per_m2": -3.84, "asymmetry": 0.0, "Vzz_axis": "along c", "isotope": "33S", "quadrupole_coupling_size_MHz": 6.44, "highest_NQR_line_MHz": 3.22}, "S3": {"Vzz_1e21_V_per_m2": -3.14, "asymmetry": 0.0, "Vzz_axis": "along c", "isotope": "33S", "quadrupole_coupling_size_MHz": 5.26, "highest_NQR_line_MHz": 2.63}, "S4": {"Vzz_1e21_V_per_m2": -3.3, "asymmetry": 0.0, "Vzz_axis": "along c", "isotope": "33S", "quadrupole_coupling_size_MHz": 5.55, "highest_NQR_line_MHz": 2.77}}}, "ground_state": {"method": "r²SCAN+rVV10", "program": "dft", "energy_above_hull_meV_per_atom": 124, "magnetic_order": "ferromagnetic", "kind_of_order_is_decided_in_this_method": false}, "notes_on_the_results": {"notes": ["By Löwdin's projections in the DFT code, S2's p orbital along the axis of Vzz holds 1.55 electrons, and the two across it 1.42 each on average; S3's p orbital along the axis of Vzz holds 1.55 electrons, and the two across it 1.45 each on average; S4's p orbital along the axis of Vzz holds 1.55 electrons, and the two across it 1.45 each on average. These counts move charge from anions to cations, so they compare only between sites with like neighbours, and to about 0.03 electron. In our tests an imbalance of under 0.2 electron followed the gradient poorly.", "At Ta1, Ta2 and Mo, a coarser mesh of k-points may change the gradient by up to a quarter, or by 0.04 × 10²¹ V/m² where it is small.", "The remaining notes are on the crystal's structure and ground state.", "The crystal lies 124 meV per atom above another structure of this formula, one built by analogy with a form of CrNb₄S₈, in space group P6_3/mmc.", "The magnetic order is undecided, since the lowest states are too close to rank with confidence. DFT often gives a metal weak moments that the real one lacks, so this one's may not be real.", "The Ta ions lie on a symmetry axis and, by a rough count from the net moment, may have their d level partly filled. Uniform strains that split it led to no clearly lower state, but no run started from a Jahn–Teller distortion that alternates from ion to ion. So r²SCAN+rVV10 could have missed a gap that needs such a distortion, or an order of the orbitals or charges."]}, "run_times": {"this_property": ["r²SCAN+rVV10 single point with electric field gradients (13 atoms, 900 k-points, spin-polarised): 4.1 min on 4 vCPUs (Intel Xeon).", "r²SCAN+rVV10 single point with electric field gradients on a coarser k-mesh as a check (13 atoms, 450 k-points, spin-polarised): 2.3 min on 4 vCPUs (Intel Xeon).", "r²SCAN+rVV10 single point (13 atoms, 450 k-points, spin-polarised): 47 s on 16 vCPUs (AMD EPYC).", "Together these used 38 vCPU-minutes."]}}